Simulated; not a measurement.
{"formula": "Y3CTe2", "space_group": "Immm", "property": "plasma frequency and Fermi velocity", "method": {"name": "r²SCAN+rVV10", "program": "The DFT code and BoltzTraP2 26.3.1", "known_error": "In our tests on 28 metals, its plasma frequencies missed the measured ones by 13% in the median and were mostly too high, most of all in the magnets Fe and FeSn, at 1.7 and 2.6 times the measured."}, "notes": ["BoltzTraP2 interpolated the bands from 249 irreducible k-points. The sums over the Fermi surface are at 300 K, without spin–orbit coupling. The plasma frequency is Drude's, unscreened. All electrons are taken to have one mean free path λ, which isn't calculated. Correlations that make electrons heavier are left out."], "values": {"plasma_frequency_eV": 3.24, "rms_fermi_velocity_1e5_m_per_s": 5.24, "resistivity_times_mean_free_path_1e-16_ohm_m2": 25.5, "lowest_plasma_frequency_eV": 1.87, "highest_plasma_frequency_eV": 3.78, "resistivity_times_mean_free_path_along_best_axis_1e-16_ohm_m2": 18.7, "resistivity_times_mean_free_path_along_worst_axis_1e-16_ohm_m2": 65.5}, "structure": {"cell": {"a": 3.865, "b": 5.828, "c": 13.121}, "sites": [["Y", "2a", 0, 0, 0], ["Y", "4i", 0, 0, 0.3776], ["C", "2d", 0.5, 0, 0.5], ["Te", "4j", 0.5, 0, 0.1796]], "relaxed_in": "r²SCAN+rVV10", "starting_structure": "a calculated one from the Alexandria database"}, "ground_state": {"method": "r²SCAN+rVV10", "program": "dft", "energy_above_hull_meV_per_atom": 70, "magnetic_order": "none"}, "notes_on_the_results": {"notes": ["The plasma frequency is 3.78 eV along a, 3.72 along b and 1.87 along c, with a root mean square of 3.24. On their own k-mesh, these sums have 0.36 states per eV and atom at the Fermi level.", "The resistivity times λ is 18.7 × 10⁻¹⁶ Ω m² along a, 20.5 along b and 65.5 along c, with a harmonic mean of 25.5."]}, "run_times": {"this_property": ["r²SCAN+rVV10 single point with band energies (6 atoms, 320 k-points, bands at 93 k-points): 23 s on 4 vCPUs (Intel Xeon).", "r²SCAN+rVV10 single point with band energies, 2 runs (6 atoms, 320 k-points): 12 s (bands at 320 k-points) and 18 s (bands at 249 k-points) on 16 vCPUs (Intel Xeon).", "BoltzTraP2, band interpolation and Boltzmann transport, 2 runs (6 atoms): 4 s (2 bands, 93 irreducible k-points) and 5 s (3 bands, 249 irreducible k-points) on 4 vCPUs (AMD EPYC).", "Together these used 10 vCPU-minutes."]}}